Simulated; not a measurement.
{"formula": "Ca2(O2)F5", "space_group": "Cmmm", "property": "magnetic ordering temperature, exchange couplings and magnons", "method": {"name": "r²SCAN linear response, with a classical Monte Carlo", "program": "The DFT code and UppASD 6.0.2", "known_error": "Our tests had too few crystals with such spins to give its error."}, "notes": ["These values belong to the calculated collinear order, which may well not be the real one, and another order would have others.", "The spins are turned slightly, with all the electrons free to relax, and the energy is mapped on E = −Σ J e·e over pairs of unit vectors, so a positive J favours parallel spins.", "The response is on a k-mesh of 288 points, with 102 empty bands and a smearing of 0.05 eV.", "The Curie–Weiss temperature is much rougher than an ordering temperature, and can have the wrong sign where couplings compete.", "With the same couplings, quantum spins S would have mean-field and Curie–Weiss temperatures (S + 1)/S times as large as these classical ones.", "The remaining notes are on the crystal's structure and ground state.", "Where the moments lie on non-metals, the gap in r²SCAN can be far narrower than a hybrid functional's.", "r²SCAN can choose the wrong magnetic order, or give one to a crystal that really has none."], "caution": "Some of these results are doubtful; see the notes after them.", "structure": {"cell": {"a": 4.265, "b": 14.486, "c": 4.505}, "sites": [["Ca", "4i", 0, 0.1493, 0], ["O", "4j", 0, 0.4604, 0.5], ["F", "2a", 0, 0, 0], ["F", "4i", 0, 0.3107, 0], ["F", "4j", 0, 0.1232, 0.5]], "relaxed_in": "r²SCAN", "starting_structure": "a calculated one from the Alexandria database"}, "values": {"curie_temperature_K": null}, "ground_state": {"method": "r²SCAN", "program": "dft", "energy_above_hull_meV_per_atom": 118, "magnetic_order": "ferromagnetic", "kind_of_order_is_decided_in_this_method": false}, "notes_on_the_results": {"notes": ["None of the figures below is given as a value, since its spins lie on molecules or small clusters, whose atoms turn together, and the model takes each atom for a spin of its own.", "In this calculation it is an insulator, with a gap of 0.18 eV. That is judged on a k-mesh, between whose points so narrow a gap may close. Its spins are O 0.50 μB, with what they induce around them.", "The chief couplings in meV, each with the first atom's number of such neighbours: O–O +238.1 (1 at 1.15 Å), +2.4 (2 at 4.26 Å), −1.2 (2 at 4.42 Å), +0.02 (2 at 4.50 Å).", "All of one atom's couplings add up to: O +241 meV. The model fades them out between 7 and 14 Å, and each sum is of the faded ones, though the chief couplings are given whole.", "In the model this order is stable against every small turn, so no spiral, canting or other order lies lower.", "In a classical Monte Carlo (UppASD) it is disordered even at a twenty-fifth of the 931 K of mean field, so no ordering temperature or magnons are given. Its couplings of over a twentieth of the strongest join the spins only into small groups. The Curie–Weiss temperature is +931 K for these classical spins.", "The remaining notes are on the crystal's structure and ground state.", "The magnetic order is undecided, since the lowest states are too close to rank with confidence."]}, "run_times": {"this_property": ["r²SCAN single point (9 atoms, 144 k-points, spin-polarised, light settings): 10 s on 4 vCPUs (AMD EPYC).", "r²SCAN single point with exchange couplings (9 atoms, 288 k-points, spin-polarised): 2.5 min on 16 vCPUs (AMD EPYC).", "UppASD, classical Heisenberg Monte Carlo temperature scan with the model's ground state and spin waves (2 spins and 166 couplings per cell, supercells of some thousands of spins): 7 s on 16 vCPUs (AMD EPYC).", "Together these used 42 vCPU-minutes."]}}